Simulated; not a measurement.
{"formula": "La2SiO5", "space_group": "C2/c", "property": "spin–orbit splittings at the band edges", "method": {"name": "r²SCAN with spin–orbit coupling", "program": "dft", "known_error": "In our tests on 11 semiconductors with no atom heavier than tellurium, r²SCAN's split-off energies were typically 5% under the measured ones (in Carrier and Wei, arXiv:cond-mat/0403409), while its gaps are usually too narrow, and its spin splittings have had only one test against measurement (Sakano et al., arXiv:1205.3005)."}, "notes": ["The bands, and so the gap, were made self-consistent with spin–orbit coupling, with no atom moved.", "The crystal has an inversion, which with time reversal keeps every level twofold, so no band's spins are split.", "The remaining notes are on the crystal's structure and ground state.", "The gap in r²SCAN is typically 20 to 30% too narrow, by our tests."], "caution": "The crystal's structure or ground state is in some doubt; see the notes after the results.", "values": {"r²SCAN_gap_without_the_coupling_eV": 5.13, "r²SCAN_gap_with_the_coupling_eV": 5.13, "valence_top_at": "Γ", "conduction_bottom_at": "Γ", "valence_spin_splitting_meV": 0, "valence_spin_splitting_coefficient_α_eV_Å": 0, "conduction_spin_splitting_meV": 0, "conduction_spin_splitting_coefficient_α_eV_Å": 0}, "measured": ["Measured on La2SiO5 (P21/c): optical gap 4.94 eV (undoped, indirect-allowed Tauc plot, diffuse reflectance).", "Measured on La2SiO5 (P21/c): optical gap 4.94 eV (undoped, indirect Tauc plot, diffuse reflectance)."], "structure": {"cell": {"a": 14.846, "b": 7.052, "c": 11.072, "beta": 121.6}, "sites": [["La", "8f", 0.0369, 0.2495, 0.4628], ["La", "8f", 0.1461, 0.1235, 0.8313], ["Si", "8f", 0.1787, 0.4153, 0.3126], ["O", "8f", 0.0167, 0.0891, 0.8947], ["O", "8f", 0.0964, 0.5143, 0.1589], ["O", "8f", 0.118, 0.2203, 0.3124], ["O", "8f", 0.1913, 0.4448, 0.9386], ["O", "8f", 0.2067, 0.13, 0.6649]], "relaxed_in": "r²SCAN", "starting_structure": "a calculated one from the Alexandria database"}, "ground_state": {"method": "r²SCAN", "program": "dft", "energy_above_hull_meV_per_atom": 23, "magnetic_order": "none"}, "notes_on_the_results": {"notes": ["Without the coupling, neither edge is a threefold level that lies clear of the other bands, so no split-off energy is given.", "The remaining notes are on the crystal's structure and ground state.", "The crystal lies 23 meV per atom above another structure of this formula, one from the Materials Project in space group P2_1/c."]}, "run_times": {"this_property": ["r²SCAN+SOC single point with band energies (32 atoms, 24 k-points, with a search for the band edges over many further k-points): 41 s on 16 vCPUs (AMD EPYC)."]}}